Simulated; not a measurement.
{"formula": "Y3BiSe6", "space_group": "P2_1/m", "property": "point defect", "of": {"defect": "Y vacancy", "site": ["Y", "2e", 0.3404, 0.25, 0.9199]}, "method": {"name": "HSE06 supercell at one k-point, with the atoms held where r²SCAN+rVV10 left them after a search in PBEsol, and corrected for its size", "program": "VASP 6.6.1, with our DFT code for the band gap and the permittivities, and pydefect 0.10.1 for the correction"}, "notes": ["Charges from +3 to −3 were calculated, in a supercell of 60 atoms whose images lie 11.7 Å apart. There, at one mean-value k-point, away from Γ, VASP relaxed 41 defect structures with PBEsol, and then, with r²SCAN+rVV10, the best at each charge that the defect held. A relaxation stops, often at its first step in the second functional, once it is predicted to gain under 4 meV more in the first or 8 meV in the second, and that gain is counted. One that runs out of steps may have up to 50 meV left. The size correction (after Kumagai and Oba) uses a static permittivity taken as 19 to 80 by axis. In our DFT code's perturbation theory with r²SCAN a polar vibration is too near zero in frequency to fix the permittivity, and that vibration is taken as real and very soft. Of three sites it is on the one that is lowest at a charge of −3, by 0.47 and 0.55 eV in PBEsol. Its other charges were started only there, and on another site its levels may differ.", "At a charge of −1 or above, the vacancy's holes can bond the anions around it in many ways. So further starting structures brought those anions together, or moved one towards the empty site. The most promising new structures, if any, were also relaxed in r²SCAN+rVV10, and count where it finds them clearly lower. A still lower one isn't ruled out.", "The remaining notes are on the crystal's structure and ground state.", "Without spin–orbit coupling, the gap in r²SCAN+rVV10 of a compound of Pb, Bi or Po can be far wider than the real one, as it is in PbTe and Bi₂Te₃.", "With spin–orbit coupling a gap in r²SCAN+rVV10 is usually too narrow, so it needn't be nearer the real one than the gap without."], "caution": "Some of these results are doubtful; see the notes after them.", "structure": {"cell": {"a": 11.653, "b": 4.136, "c": 11.834, "beta": 109.4}, "sites": [["Y", "2e", 0.0693, 0.25, 0.1656], ["Y", "2e", 0.3404, 0.25, 0.9199], ["Y", "2e", 0.8298, 0.25, 0.505], ["Bi", "2e", 0.478, 0.25, 0.3141], ["Se", "2e", 0.0141, 0.25, 0.3814], ["Se", "2e", 0.1053, 0.25, 0.9371], ["Se", "2e", 0.3841, 0.25, 0.5297], ["Se", "2e", 0.5808, 0.25, 0.9068], ["Se", "2e", 0.6983, 0.25, 0.2542], ["Se", "2e", 0.764, 0.25, 0.7217]], "relaxed_in": "r²SCAN+rVV10", "starting_structure": "a calculated one from the Alexandria database"}, "values": {"host_band_gap_eV": 2.15, "stable_charges": [3, 1, -3], "further_charges_may_be_stable": true, "transition_levels": [{"charges": "+3/+1", "above_valence_band_eV": 0.44, "below_conduction_band_eV": 1.7}, {"charges": "+1/-3", "above_valence_band_eV": 0.76, "below_conduction_band_eV": 1.39}]}, "ground_state": {"method": "r²SCAN+rVV10", "program": "our DFT code", "energy_above_hull_meV_per_atom": 29, "magnetic_order": "none"}, "notes_on_the_results": {"notes": ["VASP then ran HSE06 on eight of the defect's structures and on the perfect cell, with the atoms held. Those are the states that were stable in r²SCAN or might become so, and the hybrid hasn't tested any other charge. The valence-band top is the perfect cell's highest level, moved by r²SCAN's step from its k-point to the true top, and the gap of 2.1 eV is HSE06's by our DFT code. These values leave out spin–orbit coupling, which narrows the ground state's gap by 0.60 eV.", "As the Fermi level rises through the gap, the defect's charge goes from +3 to +1, then −3. (+3/+1) lies 0.44 eV above the valence-band top and 1.70 eV below the conduction-band bottom. It takes more than one electron at once (negative U), and there the charge +2 lies 0.30 eV higher. (+1/−3) lies 0.76 eV above the valence-band top and 1.39 eV below the conduction-band bottom. It takes more than one electron at once (negative U), and there the charge 0 lies 0.75 eV higher, −1 lies 0.06 eV higher and −2 lies 0.36 eV higher.", "Counting from the valence-band top, the study from r²SCAN+rVV10's energies, in the same gap, has (+3/+1) unsettled at 0.40 eV; (+1/−3) at 0.69 eV.", "At a charge of −3, its 6 nearest Se (at first 2.81 to 2.86 Å away) move by under 0.05 Å on average. At a charge of +1, one Se atom nearby moves 2.4 Å, into the empty site, and then has 3 Se at 2.45 to 2.98 Å. At a charge of +3, one Se atom nearby moves 3.0 Å, into the empty site, and then has 5 Se at 2.38 to 2.89 Å.", "At a charge of +1 and +3 it has in effect become Se on Y's site beside a vacancy of Se. No barrier to that change was calculated, so a plain vacancy may persist, with other levels. Only the nearest neighbours are listed, so longer bonds may be left out.", "The remaining notes are on the crystal's structure and ground state.", "The ground state's band edges weren't searched for again with spin–orbit coupling, so its gap with that may be too wide."], "on_the_method": {"known_error": "This sort of defect wasn't checked systematically, but donors' levels deeper than 0.1 eV were 0.3 eV from measured ones on average, and anion vacancies' 0.5 eV."}}, "run_times": {"this_property": ["Our DFT code, r²SCAN single point (20 atoms, 18 k-points): 16 s on 4 vCPUs (AMD EPYC).", "Our DFT code, r²SCAN single point (20 atoms, 84 k-points): 18 s on 16 vCPUs (AMD EPYC).", "Our DFT code, r²SCAN single point with band energies, 3 runs (20 atoms): from 8 s (48 k-points, bands at 4 k-points) to 22 s (18 k-points, bands at 66 k-points) on 16 vCPUs (AMD EPYC), summing to 42 s.", "Our DFT code, HSE06 single point with band energies (20 atoms, 18 k-points, bands at 4 k-points): 5.6 min on 16 vCPUs (AMD EPYC).", "Our DFT code, r²SCAN DFPT Γ-point phonons, permittivity and Born charges with their ground state (20 atoms, 36 k-points, further k-points of its own for the field's response): 2.8 min on 16 vCPUs (AMD EPYC).", "Our DFT code, r²SCAN DFPT Γ-point phonons with their ground state (20 atoms, 120 k-points): 2.3 min on 16 vCPUs (AMD EPYC).", "pydefect, finite-size charge corrections, 62 runs: 2 to 10 s each on 4 vCPUs, summing to 2.8 min.", "Its runs, timed or not, include those on the perfect crystal, and the semilocal search for the defect's structures."]}}